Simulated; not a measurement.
{"formula": "CsAlGeSe3", "space_group": "Cmcm", "property": "refractive index and optical absorption", "method": {"name": "r²SCAN+rVV10 by independent particles, moved to HSE06's gap, without excitons, local fields, phonons or spin–orbit coupling", "program": "dft", "known_error": "In our tests on 54 crystals with direct gaps over 1.2 eV, it missed the refractive index measured below the gap by 3% on average, while Abbe numbers were about a quarter too high, and absorption near the edge was often only half the measured."}, "notes": ["The onsets share the error of HSE06's gap. In our tests on 150 semiconductors to which it gave 1 to 4 eV, HSE06 missed the measured gap by 0.3 eV on average, and was up to about 1 eV too narrow in ionic ones.", "Coordinates of k are in the reciprocal axes of the conventional cell."], "caution": "The crystal's structure or ground state is in some doubt; see the notes after the results.", "structure": {"cell": {"a": 4.033, "b": 16.013, "c": 10.793}, "sites": [["Cs", "4c", 0, 0.2655, 0.25], ["Al", "4c", 0, 0.5461, 0.25], ["Ge", "4a", 0, 0, 0], ["Se", "4c", 0, 0.9542, 0.25], ["Se", "8f", 0, 0.3814, 0.5614]], "relaxed_in": "r²SCAN+rVV10", "starting_structure": "a calculated one from the Open Quantum Materials Database"}, "values": {"refractive_index_at_long_wavelengths": 2.77, "electronic_permittivity": 7.76, "refractive_index_at_589_nm": 2.98, "refractive_index_at_589_nm_by_polarisation": {"along a": 2.94, "along b": 2.67, "along c": 3.33}, "birefringence_at_long_wavelengths": 0.687, "birefringence_at_589_nm": 0.652, "abbe_number": null, "onset_of_direct_absorption_at_1_per_μm_eV": 1.48, "onset_above_band_gap_eV": 0.19, "onset_of_direct_absorption_at_10_per_μm_eV": 2.03, "direct_absorption_at_589_nm_per_μm": 14, "efficiency_of_an_ideal_solar_cell_0.5_μm_thick_by_direct_absorption_percent": 26.8}, "ground_state": {"method": "r²SCAN+rVV10", "program": "dft", "energy_above_hull_meV_per_atom": 96, "magnetic_order": "none"}, "notes_on_the_results": {"notes": ["Every transition is moved up by 0.36 eV, which makes the least direct gap 1.48 eV, as in HSE06. The band gap in HSE06 is 1.29 eV, and without phonons nothing is absorbed between the two.", "The transition across r²SCAN+rVV10's least direct gap, at a point near k = (0.19, 0, 0), is allowed: its Kane energy 2|p|²/m is 2.04 eV, as a mean over polarisations (0.00 along a, 0.00 along b and 6.1 along c).", "Some polarisation reaches 1 per μm at 1.48 eV, and at 2.99 eV all of them do, a spread of 1.51 eV. By axis, it is first reached at 2.78 eV along a, 2.99 eV along b and 1.48 eV along c.", "Up to 8 eV, the mean ε₂, smoothed by 0.1 eV, has peaks of 3.8 at 1.7 eV and 12 at 4.8 eV.", "Light of 589 nm lies above the direct gap, so the index there is the real part of a complex one, which we haven't tested and which can change fast with the wavelength. The mean index doesn't rise from 656 nm to 486, where it is 2.91 and 2.77, so it has no Abbe number.", "The mean indices, the absorption, its onsets and the efficiency are from n and k averaged over the three principal polarisations, whose permittivities are the eigenvalues of the complex tensor. The electronic permittivity is the mean of those eigenvalues in the static limit, and so needn't be the mean index squared. At 589 nm the three polarisations have indices of 2.67, 2.94 and 3.33, and coefficients 4πk/λ of 0.01, 0.05 and 43 per μm. Where the polarisations differ much, a real film or powder can be far from their mean, depending on its grains' size and orientation.", "Sunlight (AM1.5G) offers 36.1 mA/cm² above the band gap of 1.29 eV, of which a film 500 nm thick on a mirror, with no reflection at its front, absorbs 29.4 by direct transitions. With only the radiative loss of a perfect absorber with that gap, a film's efficiency would be 26.8%.", "The remaining notes are on the crystal's structure and ground state.", "At its size, the gap in r²SCAN+rVV10 is typically 20 to 40% too narrow, by our tests, and can be under half the real one."]}, "run_times": {"this_property": ["HSE06 single point with band energies (12 atoms, 81 k-points, bands at 5 k-points): 52 s on 16 vCPUs (Intel Xeon).", "r²SCAN+rVV10 single point with independent-particle optics (12 atoms, 120 k-points, 60-point k-mesh for the optics, 136 bands, k·p interpolation between the k-points): 70 s on 4 vCPUs (Intel Xeon).", "r²SCAN+rVV10 single point with independent-particle optics (12 atoms, 120 k-points, 1 k-point for the optics, 20 empty bands): 42 s on 4 vCPUs (Intel Xeon).", "Together these used 21 vCPU-minutes."]}}